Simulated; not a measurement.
{"formula": "GdNiAl", "space_group": "P-62m", "property": "phonon-limited electrical resistivity", "method": {"name": "Harmonic phonons and their coupling to each spin's electrons by linear response in PBEsol, without spin–orbit coupling, and then the Boltzmann equation with the spins held in the ground state's order, whose result our own script scales to the converged plasma energies", "program": "dft", "known_error": "It leaves out magnons and disorder of the spins, and in our tests it gave 0.24 to 0.79 times the measured resistivities of seven magnets that are ordered at 300 K, and Fe's current a polarisation of 21%, against 77% measured in a film (arXiv:2412.20531), but no crystal in those tests has f electrons among its bands."}, "notes": ["The mesh of phonons stands for a supercell 12 Å wide.", "The resistivity that is given without an axis is the inverse of the conductivity's mean over directions, any mean free path is a mean too, and each plasma energy a root mean square.", "Magnons and disorder of the spins are left out. They add to the resistivity and mix the two spins' currents, the more so the nearer the ordering temperature is, which isn't calculated here. PBEsol treats the f electrons of Gd as ordinary band electrons, which is wrong where they are nearly localised.", "A magnet's phonons are interpolated plainly, with no correction from the mesh for the Fermi surface, which can put λ a fifth or more off.", "These numbers are for spins that are held in order, which can itself make directions differ. If the real crystal orders only below 300 K, or not at all, then at 300 K its current isn't polarised, and any disordered moments may scatter more than the phonons do.", "It's in PBEsol since we don't run r²SCAN's linear response on magnets.", "The remaining notes are on the crystal's structure and ground state.", "A real form can lie above another if it is made at high pressure or temperature. DFT can also misrank two forms, as r²SCAN puts rutile above anatase, and hcp Co above bcc.", "r²SCAN can choose the wrong magnetic order in a metal."], "caution": "Some of these results are doubtful; see the notes after them.", "values": {"resistivity_300K_microohm_cm": 49, "resistivity_by_axis_300K_microohm_cm": {"a": 78, "c": 28}, "current_weighted_mean_free_path_300K_nm": 3.8, "currents_spin_polarisation_towards_the_majority_percent": 3, "largest_size_of_that_polarisation_along_any_direction_percent": 11, "carriers_by_spin": {"majority": {"plasma_energy_eV": 2.5, "states_at_fermi_level_per_eV_per_atom": 0.4, "electron_phonon_coupling_lambda": 0.53, "transport_electron_phonon_coupling": 0.54}, "minority": {"plasma_energy_eV": 2.1, "states_at_fermi_level_per_eV_per_atom": 0.4, "electron_phonon_coupling_lambda": 0.42, "transport_electron_phonon_coupling": 0.42}}}, "structure": {"cell": {"a": 6.891, "c": 4.003}, "sites": [["Gd", "3f", 0.4174, 0, 0], ["Ni", "1a", 0, 0, 0], ["Ni", "2d", "1/3", "2/3", 0.5], ["Al", "3g", 0.7692, 0, 0.5]], "relaxed_in": "r²SCAN", "starting_structure": "a calculated one from the Materials Project"}, "measured": ["The measured Curie temperature of its Gd atoms is 57 K, on an unmilled sample (Chevalier et al., Applied Physics A, 2005)."], "ground_state": {"method": "r²SCAN", "program": "dft", "energy_above_hull_meV_per_atom": 6, "magnetic_order": "ferromagnetic", "kind_of_order_is_decided_in_this_method": false}, "notes_on_the_results": {"notes": ["The values aren't for the structure given, but for the one to which it relaxes again in PBEsol, where its volume is 2.9% smaller. The moments within its atoms' spheres are 3% below the ground state's, and its net moment is 7.14 μB per formula unit, against the ground state's 7.35.", "The current is shared between the spins by Ziman's formula, as if only phonons scattered, and no collision flipped a spin. Its polarisation is then +3% in the mean over directions, and runs from −8% to +11% with the direction.", "Any mean free path isn't scaled to the converged plasma energies, and its convergence wasn't checked. With an eighth of the points on the mesh for the Fermi surface, the resistivity differs by up to 2%. For a spin that carries much of the current, the density of states on the mesh for the Fermi surface is 4% above the converged one, so λ is probably about as much too high. The phonons' own mesh wasn't refined. At q = (0, 0, 0.5) and q = (0.5, 0, 0.5) in the reciprocal axes of the cell that is given, where a distortion would double the primitive cell, the phonons are merely interpolated, so an instability there could be missed.", "The remaining notes are on the crystal's structure and ground state.", "The crystal lies 6 meV per atom above another structure of this formula, one built by analogy with a form of LaNiAl, in space group Pnma.", "The magnetic order is undecided, since the lowest states are too close to rank with confidence."]}, "run_times": {"this_property": ["PBEsol single point, 2 runs (9 atoms, spin-polarised): 21 s (96 k-points) and 43 s (832 k-points) on 4 vCPUs (Intel Xeon).", "PBEsol relaxation (9 atoms, 324 k-points, spin-polarised, 6 steps): 10 s on 16 vCPUs (AMD EPYC).", "PBEsol DFPT electron–phonon coupling with its ground state and Boltzmann resistivity (9 atoms, 324 k-points, 12-point q-mesh, 6,144-point fine k- and q-mesh, spin-polarised): 47 min on 60 vCPUs (Intel Xeon).", "Together these used 47 vCPU-hours."]}}